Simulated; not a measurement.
{"material": "amorphous SiO₂/largely crystalline HfO₂ with an oxide layer of 50% La and 50% Tm", "family": "dipole layers between amorphous silica and largely crystalline hafnia", "design": {"dopant": "La", "codopant": "Tm", "share": 50}, "added_cations_1e14_per_cm2": {"La": 3.63, "Tm": 3.63}, "method": "Learned potentials made this structure. NEP89 quenched the two films, and PET-MAD relaxed them, and then, with every mass set to 25 u, melted the middle of the stack at 5000 K, held it at 3200 K for 4.5 ps, cooled it to 1400 K in 9 ps and then to 100 K, and relaxed it. r²SCAN in our DFT code at 500 eV (PAW, Γ point, dipole correction) then relaxed it for up to 12 steps, towards 0.12 eV/Å. Atoms tagged 0 stayed where the potentials put them, and those tagged 2 moved as one body. The undoped stacks' and crystalline oxides' values were calculated beforehand in our DFT code, with the same PAW files. A threshold shift is the vacuum step of a blank, which is the same stack with a layer of HfO₂, less this stack's. The learned potential is poor for open 4f shells, so it melted Lu in place of Tm, and only the DFT relaxation tells the two apart. There Tm is trivalent, with its 4f electrons held in the core, so their levels are left out of the gap.", "check_against_measurements": "This method missed its check: for six elements, differences between mean shifts were 0.32 V off, where 0.25 was allowed and predicting no change gives 0.44. That supports a large change's direction, and not its size. The other quantities are unchecked. No measured shift was compared for Tm.", "limits": "There is no silicon channel, gate metal or fixed charge, and the layer was put at the interface by hand. The potentials have no explicit long-range electrostatics. PET-MAD's energies favour large dipoles more than r²SCAN's do, so it probably exaggerates differences between layers. The slab's free faces can set its gap. The melt's height is fixed by an assumed volume for each oxide, which the added thickness mostly repeats.", "note": "This is one small glass. Its step scatters from glass to glass by 0.6 to 1.2 V, depending on the layer, so only the mean of many is a prediction. A state's shares are as our DFT code divides it among the atoms, and another division would give other shares.", "caution": "Some of these results are doubtful; see the notes after them.", "zero_of_the_shifts": "The blank only adds HfO₂ to HfO₂, which should shift nothing, yet its vacuum step lies 0.26 ± 0.05 V from that of the stack with no layer, for an unknown cause. So the zero of these shifts is unsure by about that much, and those from the blank were mostly more negative than the measured ones.", "threshold_shift_of_all_cells_V": {"mean": -0.441, "standard_error": 0.075, "cells": 128, "mean_from_the_stack_with_no_layer": -0.177}, "r2SCAN": {"vacuum_step_hafnia_less_silica_eV": -0.54, "slab_gap_eV": 3.769, "highest_filled_state_shares": {"O": 0.95, "Si": 0.0, "Hf": 0.05, "Tm": 0.0, "La": 0.0}, "lowest_empty_state_shares": {"O": 0.19, "Si": 0.01, "Hf": 0.01, "Tm": 0.0, "La": 0.8}, "threshold_shift_V": -1.12, "largest_force_left_eV_per_angstrom": 0.129, "dopants": {"La": {"effective_coordination_number": 4.81, "oxygen_bond_angstrom": 2.379, "share_of_its_oxygens_on_Si": 0.61, "share_of_its_oxygens_on_Hf": 0.39}, "Tm": {"effective_coordination_number": 6.0, "oxygen_bond_angstrom": 2.273, "share_of_its_oxygens_on_Si": 0.32, "share_of_its_oxygens_on_Hf": 0.68}}, "Si_O_Si_bridges": 42, "oxygens_on_one_Si": 12, "O_O_bonds": 0}, "structure_from_the_learned_potentials": {"cell_angstrom": [10.5, 10.5, 29.0], "elements": "O O O O O O Si O O O O Si O Si O O O O O O Si Si O O O Si O O Si Si O O Si O O O Si Si O O O Si O Si O Si O O O O O Si Si Si O O Si Si O Si O Si O Si O O O Si O O O Si O Hf Hf O O Hf O Hf Hf O O Hf O O Hf O O O O O Hf Hf Hf O O O O O O Hf O Hf O O O Hf O Hf O Hf Hf Hf O O Hf O O O O O O Hf O O O O O O O O Hf O O O Hf Hf O O Hf Hf O O O O O O Tm La O O O O O La La La O O Tm Tm O Tm", "tags": "01110010100100101010101110010100001011001011010001100111001001001101110112221122112222222111111122212222122211122111112121111222112112212122211111111111111111111111", "positions_angstrom": [[5.513, 0.102, 5.422], [9.476, 0.579, 9.599], [3.5, 0.977, 12.769], [6.019, 6.99, 10.379], [1.048, 9.253, 6.186], [4.401, 6.578, 8.311], [4.345, 3.642, 9.558], [0.268, 1.223, 5.381], [8.834, 1.25, 14.357], [9.171, 1.807, 7.367], [7.974, 6.078, 5.253], [7.59, 1.228, 13.31], [6.774, 4.021, 6.232], [9.333, 6.546, 7.995], [8.649, 9.046, 11.126], [2.059, 8.61, 8.5], [9.835, 6.754, 12.02], [5.366, 3.629, 8.313], [9.569, 6.51, 9.569], [2.837, 3.448, 8.873], [5.055, 7.703, 9.274], [8.251, 4.642, 6.032], [4.521, 2.429, 10.652], [8.835, 4.164, 13.396], [8.24, 1.022, 11.835], [6.03, 10.327, 8.437], [4.247, 4.987, 6.269], [6.761, 0.073, 9.878], [10.263, 1.562, 8.52], [2.304, 8.599, 10.086], [8.074, 7.434, 7.44], [4.642, 2.486, 6.014], [9.298, 1.867, 5.747], [9.106, 3.44, 5.31], [9.966, 8.943, 13.399], [2.879, 0.58, 5.921], [8.27, 0.034, 10.548], [3.574, 2.399, 11.989], [4.71, 0.629, 7.896], [7.489, 8.835, 5.326], [6.706, 2.621, 13.356], [4.408, 0.924, 6.306], [1.489, 7.322, 10.652], [10.216, 8.777, 15.048], [7.22, 0.104, 7.383], [5.456, 5.853, 11.451], [5.75, 8.758, 8.199], [9.016, 5.047, 7.421], [2.831, 7.26, 6.365], [2.021, 2.658, 11.364], [5.733, 7.296, 15.894], [1.318, 0.357, 6.302], [1.547, 7.996, 7.092], [1.563, 3.509, 10.001], [0.652, 4.877, 18.112], [0.953, 4.894, 10.598], [7.268, 7.373, 6.007], [4.265, 6.544, 6.689], [6.657, 4.895, 11.971], [5.257, 3.793, 6.7], [1.049, 0.831, 7.839], [7.244, 4.216, 13.345], [5.643, 7.14, 6.046], [7.098, 10.354, 5.771], [6.45, 0.154, 13.731], [3.932, 8.441, 10.21], [0.276, 7.023, 7.375], [8.922, 8.06, 12.426], [4.428, 4.954, 10.522], [0.277, 2.843, 9.314], [8.124, 0.929, 5.109], [0.213, 6.344, 10.71], [10.455, 7.24, 15.49], [0.445, 1.932, 23.46], [0.446, 7.187, 23.458], [5.698, 3.085, 23.882], [9.271, 10.179, 20.125], [1.375, 6.407, 16.731], [9.199, 8.337, 23.883], [9.196, 9.772, 22.354], [0.629, 0.665, 19.609], [2.989, 6.501, 18.223], [2.19, 8.335, 23.884], [7.445, 7.188, 23.463], [7.445, 0.683, 21.874], [3.944, 0.683, 21.872], [2.195, 4.521, 22.361], [5.696, 8.336, 23.891], [9.196, 5.894, 23.832], [0.329, 2.514, 19.036], [7.756, 10.119, 18.066], [7.96, 7.297, 17.88], [4.396, 7.693, 17.382], [2.278, 0.067, 16.599], [7.238, 0.65, 19.713], [9.157, 4.782, 19.991], [7.449, 3.409, 22.067], [3.945, 5.934, 21.876], [0.448, 5.926, 21.879], [0.46, 7.453, 18.314], [0.447, 3.4, 22.069], [3.945, 7.185, 23.463], [5.692, 0.645, 23.828], [2.194, 9.77, 22.353], [7.297, 4.786, 17.925], [0.445, 8.65, 22.06], [2.198, 5.893, 23.833], [5.697, 4.526, 22.357], [2.593, 1.22, 18.4], [3.995, 0.176, 19.618], [6.515, 1.607, 16.226], [5.695, 9.773, 22.359], [9.199, 4.523, 22.36], [7.361, 6.118, 19.563], [5.854, 4.753, 20.276], [9.582, 2.182, 16.703], [9.295, 3.644, 18.136], [5.739, 9.788, 20.254], [2.193, 3.082, 23.89], [3.026, 7.248, 15.85], [3.946, 3.408, 22.072], [0.382, 10.104, 17.936], [2.093, 5.038, 20.327], [4.003, 5.491, 19.72], [3.793, 9.476, 17.97], [9.194, 0.642, 23.827], [3.946, 8.656, 22.074], [0.445, 0.676, 21.875], [7.872, 2.291, 18.755], [4.39, 3.257, 16.09], [7.444, 5.935, 21.879], [3.938, 3.907, 18.575], [9.292, 8.687, 18.508], [9.196, 3.084, 23.887], [5.694, 5.894, 23.831], [5.42, 1.545, 19.207], [7.446, 1.939, 23.456], [0.31, 6.03, 19.784], [7.444, 8.657, 22.072], [2.194, 0.64, 23.825], [3.944, 1.935, 23.458], [8.269, 0.769, 16.401], [5.444, 6.905, 18.97], [6.573, 4.917, 14.654], [1.072, 9.687, 15.12], [4.735, 6.556, 12.725], [2.178, 10.016, 20.3], [1.83, 4.694, 15.771], [2.192, 3.223, 17.58], [4.07, 5.141, 14.755], [1.798, 1.819, 15.861], [1.809, 9.848, 10.958], [8.99, 9.336, 15.936], [9.332, 4.715, 16.32], [7.62, 7.748, 13.297], [1.321, 0.21, 12.862], [5.505, 8.524, 13.916], [10.393, 3.408, 14.844], [3.933, 3.409, 13.191], [9.1, 7.357, 20.075], [5.814, 3.096, 17.797], [7.733, 6.098, 16.14], [3.878, 10.357, 15.392], [4.849, 1.654, 14.723]]}, "structure_after_r2SCAN": {"cell_angstrom": [10.5, 10.5, 29.0], "elements": "O O O O O O Si O O O O Si O Si O O O O O O Si Si O O O Si O O Si Si O O Si O O O Si Si O O O Si O Si O Si O O O O O Si Si Si O O Si Si O Si O Si O Si O O O Si O O O Si O Hf Hf O O Hf O Hf Hf O O Hf O O Hf O O O O O Hf Hf Hf O O O O O O Hf O Hf O O O Hf O Hf O Hf Hf Hf O O Hf O O O O O O Hf O O O O O O O O Hf O O O Hf Hf O O Hf Hf O O O O O O Tm La O O O O O La La La O O Tm Tm O Tm", "tags": "01110010100100101010101110010100001011001011010001100111001001001101110112221122112222222111111122212222122211122111112121111222112112212122211111111111111111111111", "positions_angstrom": [[5.513, 0.102, 5.422], [9.5, 0.444, 9.465], [3.653, 0.945, 12.626], [6.103, 6.986, 10.252], [1.048, 9.253, 6.186], [4.401, 6.578, 8.311], [4.349, 3.651, 9.533], [0.268, 1.223, 5.381], [9.088, 1.356, 14.113], [9.171, 1.807, 7.367], [7.974, 6.078, 5.253], [7.803, 1.286, 13.128], [6.774, 4.021, 6.232], [9.333, 6.546, 7.995], [8.552, 8.988, 11.075], [2.059, 8.61, 8.5], [9.941, 6.814, 12.005], [5.366, 3.629, 8.313], [9.6, 6.496, 9.564], [2.837, 3.448, 8.873], [5.063, 7.711, 9.25], [8.251, 4.642, 6.032], [4.597, 2.404, 10.544], [9.038, 4.176, 12.949], [8.447, 1.058, 11.656], [6.03, 10.327, 8.437], [4.247, 4.987, 6.269], [6.765, 0.071, 9.869], [10.263, 1.562, 8.52], [2.332, 8.589, 10.077], [8.074, 7.434, 7.44], [4.642, 2.486, 6.014], [9.298, 1.867, 5.747], [9.106, 3.44, 5.31], [10.08, 9.146, 13.174], [2.879, 0.58, 5.921], [8.305, -0.012, 10.461], [3.715, 2.383, 11.907], [4.71, 0.629, 7.896], [7.489, 8.835, 5.326], [6.895, 2.655, 13.119], [4.408, 0.924, 6.306], [1.575, 7.267, 10.606], [10.45, 8.961, 14.784], [7.22, 0.104, 7.383], [5.552, 5.847, 11.307], [5.75, 8.758, 8.199], [9.016, 5.047, 7.421], [2.831, 7.26, 6.365], [2.12, 2.684, 11.367], [5.955, 7.374, 15.522], [1.318, 0.357, 6.302], [1.547, 7.996, 7.092], [1.587, 3.502, 10.008], [0.969, 5.086, 17.681], [0.961, 4.869, 10.619], [7.268, 7.373, 6.007], [4.265, 6.544, 6.689], [6.777, 4.89, 11.721], [5.257, 3.793, 6.7], [1.049, 0.831, 7.839], [7.452, 4.227, 13.056], [5.643, 7.14, 6.046], [7.098, 10.354, 5.771], [6.671, 0.199, 13.505], [3.963, 8.447, 10.208], [0.276, 7.023, 7.375], [9.024, 8.115, 12.392], [4.435, 4.969, 10.47], [0.283, 2.788, 9.393], [8.124, 0.929, 5.109], [0.263, 6.344, 10.69], [10.614, 7.396, 15.121], [0.771, 2.187, 23.025], [0.772, 7.442, 23.023], [6.024, 3.34, 23.446], [9.596, 10.418, 19.697], [1.63, 6.581, 16.292], [9.526, 8.592, 23.448], [9.523, 10.027, 21.919], [0.934, 0.908, 19.216], [3.303, 6.638, 17.739], [2.517, 8.59, 23.449], [7.771, 7.444, 23.028], [7.771, 0.938, 21.438], [4.271, 0.938, 21.436], [2.522, 4.776, 21.926], [6.022, 8.592, 23.456], [9.522, 6.15, 23.397], [0.659, 2.734, 18.623], [7.987, 10.252, 17.715], [8.308, 7.465, 17.394], [4.654, 7.905, 16.983], [2.575, 0.157, 16.303], [7.554, 0.847, 19.311], [9.501, 4.998, 19.562], [7.775, 3.664, 21.632], [4.272, 6.189, 21.441], [0.775, 6.181, 21.444], [0.804, 7.673, 17.87], [0.773, 3.655, 21.634], [4.271, 7.44, 23.028], [6.019, 0.9, 23.393], [2.521, 10.025, 21.918], [7.702, 4.947, 17.528], [0.772, 8.905, 21.625], [2.524, 6.148, 23.398], [6.023, 4.781, 21.922], [2.927, 1.426, 17.977], [4.319, 0.438, 19.234], [6.82, 1.793, 15.881], [6.021, 10.028, 21.924], [9.526, 4.778, 21.925], [7.694, 6.321, 19.08], [6.189, 4.978, 19.831], [10.045, 2.452, 16.252], [9.644, 3.909, 17.65], [6.055, 10.016, 19.828], [2.52, 3.337, 23.454], [3.253, 7.467, 15.416], [4.272, 3.663, 21.637], [0.721, 10.334, 17.536], [2.414, 5.292, 19.894], [4.325, 5.71, 19.294], [4.043, 9.642, 17.69], [9.521, 0.897, 23.392], [4.273, 8.912, 21.639], [0.771, 0.931, 21.44], [8.282, 2.351, 18.128], [4.628, 3.365, 15.852], [7.771, 6.19, 21.444], [4.255, 4.097, 18.224], [9.595, 8.889, 18.064], [9.522, 3.34, 23.451], [6.02, 6.15, 23.396], [5.782, 1.804, 18.86], [7.772, 2.194, 23.021], [0.636, 6.251, 19.353], [7.771, 8.912, 21.637], [2.52, 0.895, 23.39], [4.271, 2.19, 23.022], [8.596, 1.064, 16.202], [5.753, 7.115, 18.51], [6.882, 4.951, 14.388], [1.362, 9.767, 14.81], [4.881, 6.592, 12.565], [2.498, 10.273, 19.888], [2.128, 4.85, 15.35], [2.571, 3.396, 17.136], [4.395, 5.276, 14.546], [2.299, 1.838, 15.351], [1.808, 9.846, 10.901], [9.34, 9.575, 15.76], [9.678, 4.975, 15.832], [7.88, 7.723, 13.442], [1.353, 0.432, 12.714], [5.502, 8.714, 13.676], [10.682, 3.621, 14.383], [4.16, 3.404, 13.051], [9.412, 7.576, 19.62], [6.171, 3.335, 17.443], [8.098, 6.448, 15.51], [4.269, 10.257, 15.158], [5.034, 1.726, 14.522]]}, "notes_on_the_results": {"known_limit": "Where our DFT code holds a lanthanide's 4f shell in the core, it uses pslibrary's PAW files with an added f projector. That projector was set by agreement with VASP, so a repeat in VASP isn't wholly independent. "}, "run_times": ["melt and quench of 2 cells with the learned potential PET-MAD, 64 runs (164 atoms): 2,121 to 5,505 s each on 4 vCPUs (AMD EPYC, Intel Xeon).", "r²SCAN relaxation in our DFT code, 128 runs (164 atoms): 119 to 1,366 s each on 16 vCPUs (AMD EPYC, Intel Xeon).", "HSE06 single point in our DFT code, 4 runs (164 atoms): 464 to 1,400 s each on 16 vCPUs (AMD EPYC, Intel Xeon)."]}